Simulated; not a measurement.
{"formula": "Sb4AsTe7", "space_group": "P-3m1", "property": "plasma frequency and Fermi velocity", "method": {"name": "r²SCAN+rVV10", "program": "The DFT code and BoltzTraP2 26.3.1", "known_error": "In our tests on 28 metals, its plasma frequencies missed the measured ones by 13% in the median and were mostly too high, most of all in the magnets Fe and FeSn, at 1.7 and 2.6 times the measured."}, "notes": ["BoltzTraP2 interpolated the bands from 1117 irreducible k-points. The sums over the Fermi surface are at 300 K, without spin–orbit coupling. The plasma frequency is Drude's, unscreened. All electrons are taken to have one mean free path λ, which isn't calculated. Correlations that make electrons heavier are left out."], "values": {"plasma_frequency_eV": 2.12, "rms_fermi_velocity_1e5_m_per_s": 3.67, "resistivity_times_mean_free_path_1e-16_ohm_m2": 44.9, "lowest_plasma_frequency_eV": 1.45, "highest_plasma_frequency_eV": 2.39, "resistivity_times_mean_free_path_along_best_axis_1e-16_ohm_m2": 37.8, "resistivity_times_mean_free_path_along_worst_axis_1e-16_ohm_m2": 72.2}, "structure": {"cell": {"a": 4.329, "c": 23.265}, "sites": [["Sb", "2d", "1/3", "2/3", 0.1508], ["Sb", "2d", "1/3", "2/3", 0.4162], ["As", "1a", 0, 0, 0], ["Te", "1b", 0, 0, 0.5], ["Te", "2c", 0, 0, 0.2215], ["Te", "2d", "1/3", "2/3", 0.6561], ["Te", "2d", "1/3", "2/3", 0.9322]], "relaxed_in": "r²SCAN+rVV10", "starting_structure": "a calculated one from the Alexandria database"}, "ground_state": {"method": "r²SCAN+rVV10", "program": "dft", "energy_above_hull_meV_per_atom": 47, "magnetic_order": "none"}, "notes_on_the_results": {"notes": ["The plasma frequency is 2.39 eV in the ab plane and 1.45 along c, with a root mean square of 2.12. On their own k-mesh, these sums have 0.40 states per eV and atom at the Fermi level.", "The resistivity times λ is 37.8 × 10⁻¹⁶ Ω m² in the ab plane and 72.2 along c, with a harmonic mean of 44.9."]}, "run_times": {"this_property": ["r²SCAN+rVV10 single point with band energies, 9 runs (12 atoms, 162 k-points): from 13 s (bands at 32 k-points) to 92 s (bands at 1,117 k-points) on 16 vCPUs (AMD EPYC), summing to 5.4 min.", "BoltzTraP2, band interpolation and Boltzmann transport, 5 runs (12 atoms, 6 bands): from 3 s (32 irreducible k-points) to 13 s (1,117 irreducible k-points) on 4 vCPUs (AMD EPYC), summing to 28 s.", "Together these used 88 vCPU-minutes."]}}